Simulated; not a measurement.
{"formula": "ErRh3Si2", "space_group": "Imma", "property": "Bader charges", "method": {"name": "r²SCAN, with Bader's analysis of the density", "program": "our DFT code", "known_error": "In our tests on ten compounds of lanthanides with 4f in the core, our DFT code's charge on the lanthanide was 0.03 to 0.08 e higher than VASP's, and no other element's differed by more."}, "notes": ["Sites are numbered by element in the order of the structure's list, and are given only where an element's atoms differ by 0.05 e or more.", "A Bader charge is not an oxidation state: in a salt it's usually smaller, and in an alloy it also counts how the atoms share the space.", "Our own script averages the atoms' charges, and gives any maximum of the density on a bond between two like atoms of a non-metal or metalloid to those atoms.", "Electrons between the atoms, as in an electride, count as an atom's unless the density has a maximum there.", "The remaining notes are on the crystal's structure and ground state.", "Er is calculated as trivalent, with its 4f electrons held in the core, so their moment and levels are left out. Its PAW file is pslibrary's, regenerated with an added f projector that was set by agreement with VASP."], "caution": "The crystal's structure or ground state is in some doubt; see the notes after the results.", "structure": {"cell": {"a": 7.124, "b": 9.522, "c": 5.503}, "sites": [["Er", "4e", 0, 0.25, 0.7006], ["Rh", "4c", 0.25, 0.25, 0.25], ["Rh", "8f", 0.2861, 0, 0], ["Si", "8h", 0, 0.078, 0.193]], "relaxed_in": "r²SCAN", "starting_structure": "a calculated one from the Materials Project"}, "values": {"mean_charges_e": {"Er": 1.73, "Rh": -0.98, "Si": 0.6}, "charges_of_unlike_sites_e": {"Rh1": -0.92, "Rh2": -1.0}, "mean_basin_volumes_Å3": {"Er": 15.6, "Rh": 18.3, "Si": 11.4}}, "ground_state": {"method": "r²SCAN", "program": "our DFT code", "energy_above_hull_meV_per_atom": 0, "magnetic_order_without_4f_moments": "none"}, "notes_on_the_results": {"notes": ["The remaining notes are on the crystal's structure and ground state.", "Learned potentials relaxed some other structures of this formula and put them higher, and DFT didn't calculate them, so one may still be lower."]}, "run_times": {"this_property": ["Our DFT code, r²SCAN single point with Bader charges (12 atoms, 576 k-points): 22 s on 16 vCPUs (AMD EPYC)."]}}